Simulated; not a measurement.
{"formula": "Zn5Se4S", "space_group": "R3m", "property": "lattice thermal conductivity", "of": {"temperature_K": 600}, "method": {"name": "the phonons' Boltzmann equation with three-phonon, four-phonon and isotope scattering, and wave-like tunnelling between branches, on forces from r²SCAN", "program": "The DFT code, phono3py 4.13 and FourPhonon 1.3, with our own scripts for the force constants", "known_error": "In our tests near 300 K, some in PBEsol, crystals that were too anharmonic for this method or had imaginary modes came out at 0.3 to 4 times the measured value."}, "notes": ["Se and S are ordered here on sites with like surroundings, over which a real sample may mix them at random. The conductivity is the ordered model's. Scattering by disorder is left out, so the disordered alloy's may be several times lower, above all where it mixes unlike masses.", "An element's sites are numbered in the order in which the structure lists them.", "Wavevectors q are in the reciprocal axes of the conventional cell.", "The remaining notes are on the crystal's structure and ground state.", "The gap in r²SCAN is typically 20 to 30% too narrow, by our tests."], "caution": "Some of these results are doubtful; see the notes after them.", "structure": {"cell": {"a": 3.967, "c": 48.6}, "sites": [["Zn", "3a", 0, 0, 0], ["Zn", "3a", 0, 0, 0.1978], ["Zn", "3a", 0, 0, 0.3956], ["Zn", "3a", 0, 0, 0.5988], ["Zn", "3a", 0, 0, 0.7968], ["Se", "3a", 0, 0, 0.1474], ["Se", "3a", 0, 0, 0.5484], ["Se", "3a", 0, 0, 0.7464], ["Se", "3a", 0, 0, 0.9495], ["S", "3a", 0, 0, 0.3476]], "relaxed_in": "r²SCAN", "starting_structure": "a calculated one from the Materials Project"}, "values": {"conductivity_W_per_m_K": null}, "ground_state": {"method": "r²SCAN", "program": "dft", "energy_above_hull_meV_per_atom": 8, "magnetic_order": "none"}, "notes_on_the_results": {"notes": ["The conductivity isn't settled, since in displacements as large as thermal motion's at 600 K the cubic forces are 30.7% of the harmonic ones, and we trust force constants of the lattice at rest only up to 30%. Its phonons' widths are on average 3.4% of their frequencies. The fitted force constants give no imaginary phonon.", "The solution itself came to 6.47 W/(m K), as a mean over directions. That and the figures below may be far off, and count as no values. In our tests, crystals that were too anharmonic mostly came out at 0.4 to 0.9 times their measured conductivities, but CuI at 4 times. The force constants were fitted to the forces in 142 randomly displaced supercells, with Born charges found by perturbation theory with r²SCAN.", "By direction, the solution came to 6.79 W/(m K) in the plane of a and b, and 5.81 along c.", "The heat capacity is 1.85 MJ/(m³ K). In displacements as large as classical thermal motion's, the cubic forces are 31% of the harmonic ones. The strongest bonds set that figure, which says little of a loosely held atom. Over all the modes, most of which carry little heat, the phonons' widths are on average 3.4% of their frequencies, and would be 2.0% without four-phonon scattering. Four-phonon collisions make 24% of the scattering of those that carry the heat.", "Half of the heat is carried by phonons below 40 cm⁻¹, and nine tenths below 90, in a spectrum that reaches 329. Half is carried by free paths of over 93 nm, in modes that hold 0.74% of the heat capacity. Half is carried by phonons that are faster than 2.5 km/s, and half by those that live longer than 39 ps. These medians follow whichever modes still carry the heat, so more scattering can raise them.", "By frequency, in steps of 20 cm⁻¹ from zero, the shares of the heat are 14, 36, 23, 13, 5 and 3%, with 5% above 120. By branch, counted from the lowest at each wavevector, the first 6 carry 24, 21, 13, 7, 10 and 5%, and the other 24 together 20%.", "These are the 8 modes with the largest shares of the heat on this mesh of 867 wavevectors, each with its number of equivalent wavevectors, its frequency, speed and lifetime, and their joint share: branch 3 at q = (1/17, 0, 0), ×6, 28 cm⁻¹, 4.9 km/s, 66 ps, 5.3%; branch 2 at q = (1/17, 0, 0), ×6, 15 cm⁻¹, 2.6 km/s, 210 ps, 4.8%; branch 1 at q = (1/17, 0, 0), ×6, 13 cm⁻¹, 2.5 km/s, 180 ps, 3.7%; branch 5 at q = (0, 1/17, 1), ×6, 41 cm⁻¹, 4.5 km/s, 47 ps, 3.4%; branch 4 at q = (1/17, 0, 1), ×6, 39 cm⁻¹, 3.6 km/s, 64 ps, 3.0%; branch 5 at q = (0, 0, 1), a wave that triples the cell, ×2, 34 cm⁻¹, 4.9 km/s, 63 ps, 2.5%; branch 1 at q = (1/17, 1/17, 1), ×12, 29 cm⁻¹, 2.8 km/s, 55 ps, 2.3%; branch 1 at q = (1/17, 0, 1), ×6, 23 cm⁻¹, 2.6 km/s, 92 ps, 2.3%. The modes nearest Γ also stand for the longer waves that the mesh misses, so their shares, and those of the lowest frequencies, depend on the mesh. The four-phonon rates are sampled at random, so the lifetime and share of a mode that is scattered mostly that way can be far off.", "It would be 36% higher without four-phonon scattering, 1% higher with one isotope of each element, and 1% lower by relaxation times, which treat every collision as resisting the flow. Tunnelling between modes gives 3% of it, or 0.22 W/(m K), which is left out of the shares of the heat above. Our own correction for the longest sound waves, which phono3py's mesh samples poorly, gives 13% of the conductivity. In grains of 100 nm, whose walls scatter every phonon, it is 3.55 W/(m K), or 55% as much. Of the heat in those grains, tunnelling aside, half is carried below 56 cm⁻¹ and nine tenths below 113, and the lowest three branches carry 45%. With the bulk crystal's tunnelling, the conductivity within such a grain is 3.90 W/(m K) along a, 3.90 along b and 2.86 along c. Tunnelling isn't calculated again for the mean values without four-phonon scattering, with one isotope of each element and in grains, but is held at 0.22 W/(m K).", "By the fitted force constants, the lowest optical mode at Γ is 39 cm⁻¹, moving the atoms mostly perpendicular to c, with 51% of its kinetic energy on Se (20% on Se3 and 15% on Se4) and 48% on Zn (18% on Zn3 and 15% on Zn4); and the lowest mode of the waves that double the cell, at q = (0, 0, 3/2), is 22 cm⁻¹, moving the atoms mostly perpendicular to c, with 54% of its kinetic energy on Se (20% on Se1 and 20% on Se2) and 46% on Zn (17% on Zn2 and 17% on Zn5). Under 40 cm⁻¹ the fit can be off by tens of cm⁻¹, and can hide a weak instability.", "A separate calculation of its harmonic spectrum, by frozen waves, found no imaginary mode at its own wavevectors."]}, "run_times": {"this_property": ["Drawing of randomly displaced supercells: 1 s on 4 vCPUs (AMD EPYC).", "r²SCAN single point, 92 runs: from 10 s (50 atoms, 5 k-points) to 40 s (50 atoms, 24 k-points) on 16 vCPUs (AMD EPYC), summing to 22 min.", "r²SCAN single point, 54 runs: from 15 s (30 atoms, 9 k-points) to 36 s (40 atoms, 6 k-points) on 4 vCPUs (AMD EPYC), summing to 20 min.", "r²SCAN DFPT permittivity and Born charges with their ground state (10 atoms, 100 k-points, further k-points of its own for the field's response): 42 s on 16 vCPUs (AMD EPYC).", "phono3py and FourPhonon, phonon Boltzmann transport with three-phonon scattering and randomly sampled four-phonon processes, after a fit of force constants to given forces (10 atoms, 867 three-phonon q-points): 2.5 min on 16 vCPUs (AMD EPYC).", "Together these used 8.1 vCPU-hours."]}}